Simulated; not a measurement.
{"formula": "ZrMn2", "space_group": "R-3m", "property": "optical response and colour of a metal", "method": {"name": "r²SCAN", "program": "dft", "known_error": "In our tests on 21 metals, its reflectance near 633 nm missed the measured one by 4 percentage points in the median, but by 19 to 28 in copper, TiN and AuAl₂, and in an earlier test by 38 in VN."}, "notes": ["The spectrum is that of independent particles, without local fields or spin–orbit coupling. The free electrons' damping isn't calculated, but taken as 0.1 eV. The transitions between bands are smeared by 0.1 eV, and their lifetimes, which would smooth peaks and dips, are left out.", "A reflectance is a flat surface's at normal incidence, and the colour is that of its mirror reflection in daylight. They and ε are means over polarisations. The film is free-standing and has that mean ε, and the sunlight is AM1.5G. The sphere is far smaller than the wavelength, and a value for a range is a mean over photon energy.", "These are the figures of the magnetic order that is given, and can change much with that order. The plasma energy and colour can be far off if the moments are false.", "The lowest plasmon is taken as the first energy at which ε₁ rises through zero with an ε₂ under 2, or under 5 if that zero is sharp. The strongest peak of energy loss can lie far higher. Over 8 eV ε₁ often grazes zero, so the plasmon can be many eV wide, and another zero could have counted. Its energy hasn't been tested against measurement.", "The remaining notes are on the crystal's structure and ground state.", "r²SCAN can give a metal moments that are too large, or that the real one lacks, and can choose the wrong order.", "r²SCAN's large moments on Mn made several metals' volumes over 5% too large in our tests."], "caution": "The crystal's structure or ground state is in some doubt; see the notes after the results.", "structure": {"cell": {"a": 5.293, "c": 12.285}, "sites": [["Zr", "6c", 0, 0, 0.3745], ["Mn", "3a", 0, 0, 0], ["Mn", "9d", 0.5, 0, 0.5]], "relaxed_in": "r²SCAN", "starting_structure": "a calculated one from the Open Quantum Materials Database"}, "values": {"unscreened_plasma_energy_of_free_electrons_eV": 3.31, "polarisation_of_plasmon_and_onset": "none, as they are those of the mean ε", "lowest_plasmon_eV": 15.87, "interband_onset_eV": null, "reflectance_percent": {"450 nm": 50, "550 nm": 55, "633 nm": 56, "650 nm": 56}, "permittivity_at_633_nm": {"ε1": 0.82, "ε2": 24}, "interband_ε2": {"0.5 eV": 49, "0.75 eV": 41, "1 eV": 38, "1.25 eV": 30, "1.5 eV": 25, "2 eV": 23, "3 eV": 16, "5 eV": 8.7}, "colour_CIELAB": {"L*": 79, "a*": 0, "b*": 4, "C*": 4}, "sunlight_absorbed_by_an_opaque_piece_percent": 43, "daylight_through_a_10_nm_film_percent": 22, "width_of_hyperbolic_range_eV": 0.0, "absorption_of_a_small_sphere_in_water_um2_per_um3": {"400 to 700 nm": 14, "700 to 1350 nm": 4.8}, "mean_interband_ε2_from_800_to_2500_nm": 36}, "ground_state": {"method": "r²SCAN", "program": "dft", "energy_above_hull_meV_per_atom": 34, "magnetic_order": "ferrimagnetic"}, "notes_on_the_results": {"notes": ["The free electrons' plasma energy is 3.31 eV (3.3 across c and 3.4 along c). The mean ε₁ first rises through zero at 0.74 eV, but with an ε₂ of 43 that is too damped to count as a plasmon. The lowest zero that is sharp, or has little loss, is the plasmon at 15.87 eV.", "The mean ε₂ of the transitions between bands is already over 1 at 0.3 eV, the lowest energy that is looked at, so no onset is given. A clear window, in which it stays under 1 just above the plasmon, is looked for only where the plasmon lies under 5 eV.", "The absorption of a small sphere of it in water has no strong, clear peak between 0.5 and 5 eV, but rises to 61 μm² per μm³ by 5 eV. The sphere's plasmon needs ε₁ near −3.5 and a small ε₂.", "From 0.47 eV to 1.52 eV, ε₁ is negative for one polarisation and positive for another, and that is the widest of several such stretches. But to count as hyperbolic it has to be larger in size than ε₂ in both, and no such range is 0.05 eV wide. Within that stretch it comes nearest at 1.07 eV, where ε is 7.0 + 35i across c and −8.5 + 41i along c.", "The remaining notes are on the crystal's structure and ground state.", "The crystal's relaxation began in space group Fd-3m with 6 atoms in the primitive cell, and didn't keep that symmetry.", "The crystal lies 34 meV per atom above another structure of this formula, one from the Materials Project in space group P6_3/mmc."]}, "run_times": {"this_property": ["r²SCAN single point with independent-particle optics (6 atoms, 1,024 k-points, 107 bands, k·p interpolation between the k-points, spin-polarised): 2.0 min on 4 vCPUs (AMD EPYC)."]}}